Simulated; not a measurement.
{"formula": "SrCaIrZn", "space_group": "R3m", "property": "Mössbauer parameters", "of": {"nucleus": "193Ir"}, "method": {"name": "r²SCAN+rVV10", "program": "dft", "known_error": "These runs use's own PAW data, which differ from the ground state's."}, "notes": ["Spin–orbit coupling is left out, which can move the gradients at and beside Ir. In our tests it moved some heavy elements' by next to nothing, and Bi's in Bi₂Se₃ by over half."], "values": {"sites": {"Ir": {"isomer_shift_mm_per_s": 1.5, "quadrupole_splitting_mm_per_s": 1.99, "Vzz_1e21_V_per_m2": 12.9, "asymmetry": 0, "Vzz_axis": "along c"}}}, "structure": {"cell": {"a": 4.29, "c": 22.424}, "sites": [["Sr", "3a", 0, 0, 0], ["Ca", "3a", 0, 0, 0.1683], ["Ir", "3a", 0, 0, 0.7564], ["Zn", "3a", 0, 0, 0.4236]], "relaxed_in": "r²SCAN+rVV10", "starting_structure": "a calculated one from the Alexandria database"}, "ground_state": {"method": "r²SCAN+rVV10", "program": "dft", "energy_above_hull_meV_per_atom": 56, "magnetic_order": "none"}, "notes_on_the_results": {"notes": ["The parameters are for atoms at rest. Velocities are for the γ ray of 73 keV. The splitting has the sign of eQVzz, for the ground level's tabulated quadrupole moment Q of +751 mb (Stone, IAEA, INDC(NDS)-0833, 2021).", "By Löwdin's projections in the DFT code, Ir's d orbitals hold 8.51 electrons, and dxy + dx²−y² − (dxz + dyz)/2 − dz² is −0.07, with z along the axis of Vzz. These counts move charge from anions to cations, so they compare only between sites with like neighbours, and to about 0.03 electron. A positive imbalance makes Vzz more positive, but uneven p orbitals, which aren't counted, often outweigh it.", "The isomer shift is against Ir metal, from the density at the nucleus by a straight line that is fitted to the measured shifts of 7 sites. So few sites make the known error itself unsure, and five of them are complex ions, which we calculated in salts of our own choice."]}, "run_times": {"this_property": ["r²SCAN+rVV10 single point with electric field gradients (4 atoms, 8,788 k-points): 3.5 min on 4 vCPUs (Intel Xeon).", "r²SCAN+rVV10 single point with electric field gradients on a coarser k-mesh as a check (4 atoms, 4,000 k-points): 45 s on 4 vCPUs (Intel Xeon).", "r²SCAN+rVV10 single point (4 atoms, 2,048 k-points): 41 s on 4 vCPUs (AMD EPYC).", "Together these used 20 vCPU-minutes."]}}